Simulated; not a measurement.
{"formula": "KCaMnCl6", "space_group": "C2/c", "property": "electric field gradients and quadrupole couplings", "method": {"name": "r²SCAN+U+rVV10 (U = 1.7 eV on Mn)", "program": "dft", "known_error": "In our tests on 74 crystals, none a known magnet or with a U, 83 quadrupole couplings lay typically 10% from the measured ones, but small ones can be far off, and in four salts with nearly degenerate d orbitals Fe's Mössbauer splittings were mostly 1.6 to 3 times too large."}, "notes": ["The gradients are for atoms at rest. Vzz is the tensor's principal value of largest size. A coupling is the size of eQVzz/h, for the isotope's tabulated quadrupole moment Q (Stone, IAEA, INDC(NDS)-0833, 2021). A site's number counts its element's sites in the structure's order.", "The gradients are those of the magnetic state, whose order, uneven filling of the orbitals or slight distortion can give a site a gradient or an asymmetry that the structure's symmetry forbids. Where it makes a site's atoms differ, the largest is given. An NQR line leaves out the hyperfine field of that order, which would split it.", "The remaining notes are on the crystal's structure and ground state.", "In our tests on five chlorides and bromides, the gap in r²SCAN with a U was up to 1.5 eV too narrow.", "r²SCAN+U+rVV10 can choose the wrong magnetic order, or give one to a crystal that really has none."], "caution": "The crystal's structure or ground state is in some doubt; see the notes after the results.", "values": {"sites": {"K": {"Vzz_1e21_V_per_m2": -1.31, "asymmetry": 0.26, "isotope": "39K", "quadrupole_coupling_size_MHz": 1.9, "highest_NQR_line_MHz": 0.963}, "Ca": {"Vzz_1e21_V_per_m2": 1.93, "asymmetry": 0.33, "isotope": "43Ca", "quadrupole_coupling_size_MHz": 1.9, "highest_NQR_line_MHz": 0.404}, "Mn": {"Vzz_1e21_V_per_m2": -5.0, "asymmetry": 0.07, "isotope": "55Mn", "quadrupole_coupling_size_MHz": 39.9, "highest_NQR_line_MHz": 12.0}, "Cl1": {"Vzz_1e21_V_per_m2": 14.9, "asymmetry": 0.26, "Vzz_axis": "towards a neighbouring Mn", "isotope": "35Cl", "quadrupole_coupling_size_MHz": 29.4, "highest_NQR_line_MHz": 14.9}, "Cl2": {"Vzz_1e21_V_per_m2": 14.6, "asymmetry": 0.38, "Vzz_axis": "towards a neighbouring Mn", "isotope": "35Cl", "quadrupole_coupling_size_MHz": 28.8, "highest_NQR_line_MHz": 14.7}, "Cl3": {"Vzz_1e21_V_per_m2": 5.35, "asymmetry": 0.64, "Vzz_axis": "towards a neighbouring Mn", "isotope": "35Cl", "quadrupole_coupling_size_MHz": 10.6, "highest_NQR_line_MHz": 5.63}}}, "structure": {"cell": {"a": 6.948, "b": 11.243, "c": 12.984, "beta": 92.86}, "sites": [["K", "4a", 0, 0, 0], ["Ca", "4e", 0, 0.3204, 0.25], ["Mn", "4e", 0, 0.6653, 0.25], ["Cl", "8f", 0.1308, 0.4824, 0.8575], ["Cl", "8f", 0.1603, 0.1919, 0.8527], ["Cl", "8f", 0.2113, 0.1733, 0.3673]], "relaxed_in": "r²SCAN+U+rVV10 (U = 1.7 eV on Mn)", "starting_structure": "a calculated one from the Alexandria database"}, "ground_state": {"method": "r²SCAN+U+rVV10", "program": "dft", "energy_above_hull_meV_per_atom": 53, "magnetic_order": "ferromagnetic", "kind_of_order_is_decided_in_this_method": false}, "notes_on_the_results": {"notes": ["By Löwdin's projections, Cl1's p orbital along the axis of Vzz holds 1.68 electrons, and the two across it 1.91 each on average; Cl2's p orbital along the axis of Vzz holds 1.69 electrons, and the two across it 1.91 each on average; Cl3's p orbital along the axis of Vzz holds 1.84 electrons, and the two across it 1.90 each on average. These counts move charge from anions to cations, so they compare only between sites with like neighbours, and to about 0.03 electron. In our tests such counts followed large changes of a gradient, but not always those of about 10%.", "The remaining notes are on the crystal's structure and ground state.", "The crystal's relaxation began in space group P-31c with 18 atoms in the primitive cell, and didn't keep that symmetry.", "The magnetic order is undecided, since the lowest states are too close to rank with confidence.", "The gap depends on the order: in r²SCAN+U+rVV10 and on the same k-points, another state, with opposed spins and no net moment, has a gap that is 0.07 eV wider.", "The electrons with a U may settle in several states, and this is the lowest that a search found in this cell."]}, "run_times": {"this_property": ["r²SCAN+U+rVV10 single point with electric field gradients (18 atoms, 96 k-points, spin-polarised): 1.7 min on 16 vCPUs (Intel Xeon).", "r²SCAN+U+rVV10 single point (18 atoms, 96 k-points, spin-polarised): 40 s on 16 vCPUs (AMD EPYC).", "Together these used 38 vCPU-minutes."]}}